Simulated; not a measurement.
{"title": "On Mo(110) with an adatom, one Mo atom takes 5 CO", "sort": "ligands on a metal's adatom", "process": "A model of a step in thermal atomic layer etching. Materials and reagents are varied systematically, so this pair needn't be a known or workable etch.", "surface": "Mo(110) with an adatom. The reacting atom is the added Mo. It starts with 4 Mo as neighbours.", "notation": "Each energy is that of its equation's right side less the left, so it's negative where energy is released. What isn't in square brackets is a gas.", "series": [{"series": "On metals with an adatom, a metal atom takes 5 CO", "what_changes": "the surface", "here": "Mo(110) with an adatom"}, {"series": "On a body-centred cubic metal's (110) face with an adatom, a metal atom takes 5 CO", "what_changes": "the metal", "here": "Mo"}, {"series": "On Mo(110) with an adatom, one Mo atom takes one CO after another", "what_changes": "their number", "here": 5}], "method": {"slab": "The slab was cut from the crystal at r²SCAN+rVV10's lattice, with 3 atomic layers, of which the lowest is held at the bulk's places. One further atom sits where the crystal would go on. For this record DFT relaxed all but the 25 held atoms of the slab's 76 (Mo₇₆), in a periodic cell of 15.72 by 13.61 Å at 55° (1.75 nm²) that is 25 Å high.", "dft": "Plane-wave PAW DFT in our DFT code, with a cutoff of 570 eV (around which the plane waves fade out), a 3×3 mesh of k-points centred on Γ, Gaussian smearing of 0.1 eV and a dipole correction. Each gas is one molecule in a box, at the same cutoff. Structures were converged on r²SCAN+rVV10's own forces, to 0.03 eV/Å unless a doubt says otherwise, by our optimiser, in which a learned potential only chooses the next point. Each energy is then a single point with a search for lower electronic states, magnetic ones included. The values in rev-vdW-DF2 and RPBE are such single points on r²SCAN+rVV10's structures, and not those methods' own minima or saddles. RPBE has no dispersion term, so can put a state that dispersion binds, as it does a large adsorbed molecule, far too high.", "search": "Each changed surface was searched with the potential PET-MAD-S 1.6, learned from r²SCAN without spin, with D3(BJ) added, in 144 relaxations from random starts, short hot dynamics and ligands placed anew. The lowest forms were then annealed and ranked again by a second learned potential, for further starts. Only forms in which every ligand is whole and bonded to the reacting atom, and no other metal atom has moved by over 1.6 Å, were counted. Each ligand also had to be no more than 0.3 Å further from the adatom than from the terrace, unless DFT left it with a short bond to the adatom. More starts were then made from these states' forms and their relatives' (with other ligands, or more or fewer, on this slab or a like one), and most were first relaxed and ranked with a second learned potential. Such a start led DFT to the given form of [the surface with 4 CO on its Mo atom]. This record's counts and times leave out that ranking, and the starts that weren't kept. Molecules' shapes and spins were searched with the learned potential OrbMol-v2. DFT relaxed the lowest one or few of each, and its own lowest is given. A lower form may exist.", "crystal": "The bulk crystal is Mo in the space group Im-3m, relaxed in r²SCAN+rVV10, with a 21×21×21 mesh of k-points."}, "known_errors": ["This sort of step hasn't been checked against measurements on surfaces.", "A search with twice the effort and another seed led DFT to a form of one of the changed surfaces over 0.1 eV lower in 11 of 46 repeated cases (by up to 1.33 eV). Those repeats were made without any deeper search. On halides, slabs with 1.5 to 2.1 times the atoms changed 12 cases' energies by 0.076 eV on average (2.1% of their mean size), and by at most 0.22. VASP, on the same structures and where it found the same total moments, changed 26 cases' energies by 0.035 eV on average (1.3% of their mean size), and by at most 0.18. A finer k-mesh changed 24 cases' energies by 0.007 eV on average (0.2% of their mean size), and by at most 0.08.", "Molecules and crystals passed our check of the changes between like cases, against measured or tabulated enthalpies, which include the vibrations that these energies lack. r²SCAN+rVV10's mean errors, with their shares of the enthalpies' mean size, were 0.17 eV (5%) for 19 sublimations of halides, 0.10 eV (9%) for 13 gaseous dimers and adducts, 0.31 eV (33%) for 9 gas reactions that each exchange two to four F for Cl (half of it from InF₃ alone) and 0.33 eV (35%) for 4 reactions that form gaseous acetylacetonates. In the first two groups its values mostly lie above the enthalpies. On r²SCAN+rVV10's structures the four shares were 4, 8, 50 and 52% in HSE06-D3(BJ); 11, 10, 39 and 46% in rev-vdW-DF2; 43, 42, 41 and 53% in RPBE; 4, 5, 35 and 24% in ωB97M-V.", "No carbonyl was checked against measurements, and these methods may all bind CO far too strongly. The hybrids bind two CO to gaseous CoCl₂, NiCl₂ and CuCl 24 to 59% more weakly than r²SCAN+rVV10 does.", "Energies are electronic ones, extrapolated to no smearing, with no zero-point, thermal or entropy terms and no spin–orbit coupling. They hold for this slab and coverage, and the slab's size wasn't varied for this case.", "These are differences between minima. No barrier was calculated, nor any decomposition of the ligands, and each gas is the one written molecule, though some would condense or form larger ones."], "values": [{"quantity": "energy to take up the last ligand", "definition": "[the surface with 4 CO on its Mo atom] + CO → [the surface with 5 CO on its Mo atom]", "eV": {"r²SCAN+rVV10": -1.56, "rev-vdW-DF2": -1.5, "RPBE": -1.14}, "agreement": "The 2 methods with dispersion agree on the sign, and span 0.06 eV, or 4% of r²SCAN+rVV10's value. RPBE, without dispersion, has the same sign as r²SCAN+rVV10."}, {"quantity": "energy for the atom to leave with its ligands", "definition": "[the surface with 5 CO on its Mo atom] → [the surface without its Mo atom] + Mo(CO)₅", "eV": {"r²SCAN+rVV10": 7.18, "rev-vdW-DF2": 6.54, "RPBE": 3.89}, "agreement": "The 2 methods with dispersion agree on the sign, and span 0.64 eV, or 9% of r²SCAN+rVV10's value. RPBE, without dispersion, has the same sign as r²SCAN+rVV10."}, {"quantity": "energy of the whole removal from this site", "definition": "[the starting surface] + 5 CO → [the surface without its Mo atom] + Mo(CO)₅", "eV": {"r²SCAN+rVV10": -4.35, "rev-vdW-DF2": -4.15, "RPBE": -3.82}, "agreement": "The 2 methods with dispersion agree on the sign, and span 0.20 eV, or 5% of r²SCAN+rVV10's value. RPBE, without dispersion, has the same sign as r²SCAN+rVV10."}, {"quantity": "energy of the whole removal from the bulk crystal", "definition": "[one Mo atom's share of the bulk crystal] + 5 CO → Mo(CO)₅", "eV": {"r²SCAN+rVV10": -3.41, "rev-vdW-DF2": -3.27, "RPBE": -3.05}, "agreement": "The 2 methods with dispersion agree on the sign, and span 0.14 eV, or 4% of r²SCAN+rVV10's value. RPBE, without dispersion, has the same sign as r²SCAN+rVV10."}], "notes": ["With 4 CO, a ligand lies over 0.3 Å nearer to a terrace atom than to the adatom, but still has a bond to both.", "In the surface with 4 CO on its Mo atom one CO has a Bader charge of -1.3, so the surface has reduced it, and it's no longer a plain neutral donor.", "With 4 CO, a CO is bound side-on, by its O too.", "In the search for the surface with 5 CO on its Mo atom, the learned potential met a form 0.28 eV below its own lowest, in which a ligand was no longer bonded to the reacting atom, and which DFT didn't calculate. That form was passed over, so the state may be metastable.", "With 5 CO, a ligand lies over 0.3 Å nearer to a terrace atom than to the adatom, but still has a bond to both.", "In the surface with 5 CO on its Mo atom one CO has a Bader charge of -1.3, so the surface has reduced it, and it's no longer a plain neutral donor.", "With 5 CO, a CO is bound side-on, by its O too."], "states": {"about": "All of these are r²SCAN+rVV10's, unless a key names another method. An atom's number is its place in the cell, and a bonded neighbour is any atom within about 1.3 times the sum of the covalent radii. Where a molecule has no bound empty level, its LUMO is a state of its box. A d band's centre is taken from 10 eV below the Fermi level to 5 eV above. The dipole is the whole cell's, and is positive where its positive end is on top. Numbers differ from state to state. Positions are those of the reacting atom, its ligands and their bonded neighbours, or of the atoms around a vacancy, with the vacuum along +z.", "each": [{"state": "the starting surface", "formula": "Mo₇₆", "bonded_neighbours_Å": {"Mo76": "Mo63 2.39, Mo64 2.39, Mo68 2.76, Mo59 2.76"}, "bonds_that_tie_it_to_the_surface_Å": {"Mo76": [2.39, 2.39, 2.76, 2.76]}, "bader_charges_e": {"Mo76": -0.08}, "work_function_eV": 4.55, "d_band_centres_from_the_fermi_level_eV": {"Mo76": -0.06}, "dipole_e_Å": 0.25, "positions_Å": "Mo59 11.00 2.27 10.39; Mo63 9.42 4.45 10.30; Mo64 12.59 4.45 10.30; Mo68 11.00 6.63 10.39; Mo76 11.00 4.45 12.09"}, {"state": "the surface with 4 CO on its Mo atom", "formula": "Mo₇₆C₄O₄", "other_starts_relaxed_by_dft_lie_higher_by_eV": [0.82, 0.88, 0.89, 0.92, 0.92], "bonded_neighbours_Å": {"Mo76": "C83 2.09, C79 2.13, C77 2.45, C81 2.49, O78 2.16, O82 2.17, Mo64 2.60, Mo63 2.61, Mo68 2.93, Mo59 3.00"}, "bonds_that_tie_it_to_the_surface_Å": {"Mo76": [2.6, 2.61, 2.93, 3.0]}, "ligands'_bonds_to_metal_atoms_Å": ["CO: C77–Mo59 2.21, C77–Mo60 2.15, C77–Mo64 2.40, C77–Mo76 2.45, O78–Mo76 2.16", "CO: C79–Mo63 2.18, C79–Mo67 2.32, C79–Mo68 2.18, C79–Mo76 2.13, O80–Mo67 2.13", "CO: C81–Mo58 2.15, C81–Mo59 2.20, C81–Mo63 2.39, C81–Mo76 2.49, O82–Mo76 2.17", "CO: C83–Mo64 2.24, C83–Mo68 2.32, C83–Mo69 2.30, C83–Mo76 2.09, O84–Mo69 2.10"], "rise_from_its_starting_place_Å": 0.19, "bader_charges_e": {"Mo76": 1.25, "C77": 0.09, "C79": -0.21, "C81": 0.1, "C83": 0.0, "sum over the ligands": -4.61}, "work_function_eV": 5.0, "d_band_centres_from_the_fermi_level_eV": {"Mo76": -0.5}, "dipole_e_Å": -0.22}, {"state": "the surface with 5 CO on its Mo atom", "formula": "Mo₇₆C₅O₅", "other_starts_relaxed_by_dft_lie_higher_by_eV": [0.02], "bonded_neighbours_Å": {"Mo76": "C83 2.05, C85 2.10, C79 2.14, C77 2.46, C81 2.46, O82 2.22, O78 2.23, Mo63 2.67, Mo64 2.68, Mo68 2.95, Mo59 3.07"}, "bonds_that_tie_it_to_the_surface_Å": {"Mo76": [2.67, 2.68, 2.95, 3.07]}, "ligands'_bonds_to_metal_atoms_Å": ["CO: C77–Mo59 2.14, C77–Mo60 2.22, C77–Mo64 2.39, C77–Mo76 2.46, O78–Mo76 2.23", "CO: C79–Mo63 2.17, C79–Mo67 2.31, C79–Mo68 2.18, C79–Mo76 2.14, O80–Mo67 2.14", "CO: C81–Mo58 2.22, C81–Mo59 2.13, C81–Mo63 2.38, C81–Mo76 2.46, O82–Mo76 2.22", "CO: C83–Mo76 2.05", "CO: C85–Mo64 2.22, C85–Mo68 2.35, C85–Mo69 2.30, C85–Mo76 2.10, O86–Mo69 2.11"], "rise_from_its_starting_place_Å": 0.27, "bader_charges_e": {"Mo76": 1.38, "C77": 0.1, "C79": -0.19, "C81": 0.1, "C83": 1.0, "C85": 0.04, "sum over the ligands": -4.7}, "work_function_eV": 5.13, "d_band_centres_from_the_fermi_level_eV": {"Mo76": -0.39}, "dipole_e_Å": -0.34, "positions_Å": "Mo58 7.88 2.23 10.37; Mo59 11.00 2.21 10.32; Mo60 14.12 2.24 10.36; Mo63 9.35 4.44 10.27; Mo64 12.62 4.43 10.22; Mo67 7.86 6.64 10.37; Mo68 11.07 6.66 10.34; Mo69 14.14 6.66 10.45; Mo72 9.43 8.90 10.39; Mo76 11.01 4.51 12.36; C77 12.48 2.63 11.80; O78 12.45 2.94 13.01; C79 9.57 5.98 11.77; O80 9.05 7.19 12.06; C81 9.52 2.63 11.81; O82 9.58 2.95 13.02; C83 11.00 5.66 14.06; O84 11.00 6.39 14.94; C85 12.58 5.83 11.93; O86 13.53 6.51 12.46"}, {"state": "CO", "formula": "CO", "bader_charges_e": {"C1": 1.21}}, {"state": "the surface without its Mo atom", "formula": "Mo₇₅", "work_function_eV": 4.85, "dipole_e_Å": 0.0}, {"state": "Mo(CO)₅", "formula": "MoC₅O₅", "other_starts_relaxed_by_dft_lie_higher_by_eV": [1.08], "bonded_neighbours_Å": {"Mo1": "C8 1.93, C10 2.05, C2 2.05, C6 2.05, C4 2.05"}, "bader_charges_e": {"Mo1": 1.36, "C2": 0.91, "C4": 0.91, "C6": 0.91, "C8": 0.88, "C10": 0.91}, "homo_lumo_gap_eV": {"r²SCAN+rVV10": 2.33}, "positions_Å": "Mo1 8.94 9.06 8.61; C2 8.37 10.78 7.67; O3 8.09 11.72 7.08; C4 9.54 7.30 9.48; O5 9.91 6.31 9.91; C6 10.70 9.94 9.16; O7 11.72 10.41 9.41; C8 9.78 8.48 6.98; O9 10.28 8.14 6.00; C10 7.21 8.15 7.99; O11 6.28 7.62 7.58"}]}, "run_times": ["r²SCAN+rVV10 relaxation in our DFT code, with the learned potential PET-MAD choosing the steps, 9 runs (76 to 86 atoms): 723 to 10,462 s each on 32 vCPUs (AMD EPYC, AMD EPYC 9755, Intel Xeon).", "r²SCAN+rVV10 single point in our DFT code, with a search for lower electronic states, 9 runs (76 to 86 atoms): 599 to 2,305 s each on 32 vCPUs (AMD EPYC, AMD EPYC 9755, Intel Xeon).", "rev-vdW-DF2 single point in our DFT code, with a search for lower electronic states, 2 runs (75 to 76 atoms): 564 to 715 s each on 16 vCPUs (AMD EPYC).", "RPBE single point in our DFT code, with a search for lower electronic states, 2 runs (75 to 76 atoms): 452 to 505 s each on 16 vCPUs (AMD EPYC, Intel Xeon).", "search for low forms with the learned potential PET-MAD and D3(BJ), 6 runs (75 to 86 atoms): 804 to 1,618 s each on 16 vCPUs (AMD EPYC).", "anneals by molecular dynamics, and relaxations with a learned potential, and not DFT, 3 runs (75 to 86 atoms): 107 to 158 s each on one shared H100.", "rev-vdW-DF2 single point in our DFT code, with a search for lower electronic states, 2 runs (84 to 86 atoms): 263 to 674 s each on 32 vCPUs (AMD EPYC, AMD EPYC 9755).", "RPBE single point in our DFT code, with a search for lower electronic states, 2 runs (84 to 86 atoms): 246 to 470 s each on 32 vCPUs (AMD EPYC, AMD EPYC 9755).", "search for a molecule's low forms with the learned potential OrbMol-v2, 2 runs (3 to 11 atoms): 7 to 105 s each on 8 vCPUs (AMD EPYC).", "r²SCAN+rVV10 relaxation of a molecule in our DFT code, with the learned potential OrbMol-v2 choosing the steps, 5 runs (2 to 11 atoms): 11 to 456 s each on 16 vCPUs (AMD EPYC).", "r²SCAN+rVV10 single point of a molecule in our DFT code, with a search for lower electronic states (2 atoms): 36 s on 8 vCPUs (AMD EPYC).", "rev-vdW-DF2 single point of a molecule in our DFT code, with a search for lower electronic states (2 atoms): 18 s on 8 vCPUs (AMD EPYC).", "RPBE single point of a molecule in our DFT code, with a search for lower electronic states (2 atoms): 11 s on 8 vCPUs (AMD EPYC).", "r²SCAN+rVV10 relaxation in our DFT code, with the learned potential PET-MAD choosing the steps (75 atoms): 216 s on 16 vCPUs (AMD EPYC).", "r²SCAN+rVV10 single point in our DFT code, with a search for lower electronic states (75 atoms): 1,522 s on 16 vCPUs (Intel Xeon).", "r²SCAN+rVV10 single point of a molecule in our DFT code, with a search for lower electronic states, 2 runs (11 atoms): 59 to 129 s each on 16 vCPUs (AMD EPYC).", "rev-vdW-DF2 single point of a molecule in our DFT code, with a search for lower electronic states (11 atoms): 37 s on 16 vCPUs (AMD EPYC).", "RPBE single point of a molecule in our DFT code, with a search for lower electronic states (11 atoms): 20 s on 16 vCPUs (AMD EPYC).", "r²SCAN+rVV10 single point of the bulk crystal in our DFT code, with a search for lower electronic states (1 atoms): 14 s on 16 vCPUs (AMD EPYC).", "rev-vdW-DF2 single point of the bulk crystal in our DFT code, with a search for lower electronic states (1 atoms): 10 s on 16 vCPUs (AMD EPYC).", "RPBE single point of the bulk crystal in our DFT code, with a search for lower electronic states (1 atoms): 9 s on 16 vCPUs (AMD EPYC)."]}